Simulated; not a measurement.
{"formula": "HfTe", "space_group": "P4/nmm", "property": "optical response and colour of a metal", "method": {"name": "r²SCAN+rVV10", "program": "dft", "known_error": "In our tests on 21 metals, its reflectance near 633 nm missed the measured one by 4 percentage points in the median, but by 19 to 28 in copper, TiN and AuAl₂, and in an earlier test by 38 in VN."}, "notes": ["The spectrum is that of independent particles, without local fields or spin–orbit coupling. The free electrons' damping isn't calculated, but taken as 0.1 eV. The transitions between bands are smeared by 0.1 eV, and their lifetimes, which would smooth peaks and dips, are left out.", "A reflectance is a flat surface's at normal incidence, and the colour is that of its mirror reflection in daylight. They and ε are means over polarisations. The film is free-standing and has that mean ε, and the sunlight is AM1.5G. The sphere is far smaller than the wavelength, and a value for a range is a mean over photon energy.", "Local fields would change ε most for light polarised perpendicular to its layers.", "The lowest plasmon is taken as the first energy at which ε₁ rises through zero with an ε₂ under 2, or under 5 if that zero is sharp. The strongest peak of energy loss can lie far higher. Over 8 eV ε₁ often grazes zero, so the plasmon can be many eV wide, and another zero could have counted. Its energy hasn't been tested against measurement."], "caution": "The crystal's structure or ground state is in some doubt; see the notes after the results.", "structure": {"origin_choice": 2, "cell": {"a": 3.707, "c": 7.201}, "sites": [["Hf", "2c", 0.25, 0.25, 0.1197], ["Te", "2c", 0.25, 0.25, 0.6987]], "relaxed_in": "r²SCAN+rVV10", "starting_structure": "a calculated one from the Alexandria database"}, "values": {"unscreened_plasma_energy_of_free_electrons_eV": 2.67, "least_unscreened_plasma_energy_over_polarisations_eV": 2.22, "polarisation_of_plasmon_and_onset": "across c", "lowest_plasmon_eV": 18.68, "interband_onset_eV": null, "reflectance_percent": {"450 nm": 41, "550 nm": 44, "633 nm": 40, "650 nm": 39}, "permittivity_at_633_nm": {"ε1": 12, "ε2": 12}, "interband_ε2": {"0.5 eV": 44, "0.75 eV": 27, "1 eV": 12, "1.25 eV": 8.6, "1.5 eV": 8.1, "2 eV": 13, "3 eV": 13, "5 eV": 11}, "colour_CIELAB": {"L*": 71, "a*": -3, "b*": 1, "C*": 3}, "sunlight_absorbed_by_an_opaque_piece_percent": 57, "daylight_through_a_10_nm_film_percent": 28, "width_of_hyperbolic_range_eV": 0.0, "absorption_of_a_small_sphere_in_water_um2_per_um3": {"400 to 700 nm": 11, "700 to 1350 nm": 7.8}, "mean_interband_ε2_from_800_to_2500_nm": 18}, "ground_state": {"method": "r²SCAN+rVV10", "program": "dft", "energy_above_hull_meV_per_atom": 12, "magnetic_order": "none"}, "notes_on_the_results": {"notes": ["The free electrons' plasma energy is 2.67 eV (2.9 across c and 2.2 along c). The plasmon is given for light polarised across c, where the crystal conducts best. That polarisation's ε₁ first rises through zero at 1.11 eV, but with an ε₂ of 10 that is too damped to count as a plasmon. The lowest zero that is sharp, or has little loss, is the plasmon at 18.68 eV.", "Up to 8 eV, the mean ε₂ of the transitions between bands has local peaks of 16 at 2.3 eV and 15 at 4.3 eV. For light polarised across c, the ε₂ of the transitions between bands is already over 1 at 0.3 eV, the lowest energy that is looked at, so no onset is given. A clear window, in which it stays under 1 just above the plasmon, is looked for only where the plasmon lies under 5 eV.", "At 633 nm, by axis, ε is 15 + 15i across c and 8.3 + 7.0i along c. Depending on the polarisation, it reflects 44% across c and 31% along c, a contrast of 13 points.", "Between 0.5 and 5 eV, a small sphere of it in water absorbs with its most prominent peak at 1.12 eV, where its cross-section for each volume is 10 μm² per μm³ and ε is 0.04 + 10i for the polarisation that absorbs most. By 5 eV that cross-section has risen further, to 45. The sphere's plasmon needs ε₁ near −3.5 and a small ε₂.", "From 4.88 eV to 5.59 eV, ε₁ is negative for one polarisation and positive for another, and that is the widest of several such stretches. But to count as hyperbolic it has to be larger in size than ε₂ in both, and no such range is 0.05 eV wide. Within that stretch it comes nearest at 5.44 eV, where ε is 2.1 + 10i across c and −1.9 + 10i along c.", "The remaining notes are on the crystal's structure and ground state.", "Only estimates put some other structures of this formula higher, so one may still be lower. They rest partly on a stored DFT result in the DFT code's r²SCAN+D4, shifted by a fit to the scale of the DFT code's r²SCAN+rVV10, and partly on a structure that a learned potential relaxed, and DFT didn't."]}, "run_times": {"this_property": ["r²SCAN+rVV10 single point with independent-particle optics (4 atoms, 576 k-points, 39 empty bands): 15 min on 4 vCPUs (AMD EPYC)."]}}